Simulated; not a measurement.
{"formula": "Ba2RhPdIn6", "space_group": "Immm", "property": "orbital make-up of the electronic states", "method": {"name": "r²SCAN, with Löwdin's projections of the states", "program": "our DFT code", "known_error": "In our tests on 61 crystals, our DFT code and VASP agreed within 0.05 eV on a centre and 1 point on a share nine times in ten, but another choice of orbitals often changes a share by 10 to 60% of itself, and typically moves a centre by 0.1 eV, or by 0.3 for an early metal's d and 0.7 for a metal's p."}, "notes": ["Our DFT code projects the states on free atoms' orbitals, made orthogonal by Löwdin's method, and our own script averages over energy, so counts and shares are approximate.", "A shell's centre is the mean energy of the middle 80% of its filled states, over all its element's atoms, and its marks are the means around their 10% and 90% points. Its count includes its share of the bonds, so a formally empty shell has one too.", "Energies are from the Fermi level, and states are counted down to −12 eV, or −17 for Ba 5p, In 5s and In 5p. A shell may have gaps between its marks, so its centre is a mean and needn't be a level. Weight in a distant band can pull a mark far out, and the centre too.", "Densities of states are of both spins, and are converged to about 5%, except beside narrow peaks and in dips. Those at the Fermi level are averaged over about 0.1 eV, so beside a steep edge they take in its tail.", "The rest of the states lies in shells that aren't named, such as most elements' outer s, or in no orbital, as between the atoms. Most metals' empty p shells aren't projected on, so their neighbours' counts and shares take in part of that weight.", "The empty d shell of Ba is projected on for the shares, and not for the counts.", "The d shell of Ba is wide enough to take in part of the neighbours' states, so its weight at the Fermi level can be too high.", "These states are calculated without spin–orbit coupling, which would split Ba 5p and In 5p."], "structure": {"cell": {"a": 7.368, "b": 7.393, "c": 10.329}, "sites": [["Ba", "4i", 0, 0, 0.2915], ["Rh", "2b", 0, 0.5, 0.5], ["Pd", "2d", 0.5, 0, 0.5], ["In", "4j", 0.5, 0, 0.249], ["In", "8n", 0.2157, 0.2133, 0]], "relaxed_in": "r²SCAN", "starting_structure": "a calculated one from the Alexandria database"}, "values": {"filled_shells": {"Ba 5p": {"electrons_per_atom": 5.9, "centre_eV": -14.41, "lower_mark_eV": -14.6, "upper_mark_eV": -14.2}, "Rh 4d": {"electrons_per_atom": 8.5, "centre_eV": -2.88, "lower_mark_eV": -4.3, "upper_mark_eV": -1.2}, "Pd 4d": {"electrons_per_atom": 9.3, "centre_eV": -4.07, "lower_mark_eV": -5.3, "upper_mark_eV": -2.9}, "In 5s": {"electrons_per_atom": 1.3, "centre_eV": -5.85, "lower_mark_eV": -7.8, "upper_mark_eV": -3.0}, "In 5p": {"electrons_per_atom": 2.1, "centre_eV": -2.74, "lower_mark_eV": -7.0, "upper_mark_eV": -0.6}}, "states_at_the_fermi_level_per_eV_per_atom": 0.34, "mean_states_per_eV_per_atom_in_ranges_from_the_fermi_level": {"−1.5 to 0 eV": 0.43, "−0.3 to 0 eV": 0.28, "0 to 0.3 eV": 0.59, "0 to 1.5 eV": 0.64}, "shares_at_the_fermi_level_percent": {"In 5p": 46, "Ba 5d": 23, "Rh 4d": 12, "In 5s": 8, "Pd 4d": 5, "the rest": 6}, "states_at_the_fermi_level_per_eV_per_atom_of_its_element": {"Ba 5d": 0.38, "Rh 4d": 0.41, "Pd 4d": 0.18, "In 5s": 0.047, "In 5p": 0.26}}, "ground_state": {"method": "r²SCAN", "program": "our DFT code", "energy_above_hull_meV_per_atom": 111, "magnetic_order": "none"}, "notes_on_the_results": {"notes": ["Within 1.5 eV of the Fermi level the density of states, per eV and atom and averaged over about 0.1 eV, is highest (0.79) at +0.50 eV. Within 1.5 eV of the Fermi level it is lowest (0.27) at −0.20 eV."]}, "run_times": {"this_property": ["Our DFT code, r²SCAN single point with density of states, 2 runs (10 atoms, 7×7×7 k-mesh, 13×13×13 k-mesh for the density of states): 49 to 76 s each on 16 vCPUs (AMD EPYC).", "Of these, the runs added for the analysis of the shells (methods run: r²SCAN) used 20 vCPU-minutes.", "Of these, the runs added for the analysis of the Fermi level (methods run: r²SCAN) used 13 vCPU-minutes.", "A calculation may also rest on runs that weren't added for it."]}}